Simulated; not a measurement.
{"step": "CpH* → (Cp)* + H*", "abbreviations": {"CpH": "cyclopentadiene, C5H6", "Cp": "cyclopentadienyl, C5H5"}, "face": "NiSi(010)", "about": "Part of a network of reactions for the thermal atomic layer deposition of NiSi on itself. The slab was cut from the crystal at rev-vdW-DF2's lattice (a = 5.156, b = 3.364, c = 5.600 Å), and is 6.7 Å thick, with its lowest 40% of atoms held and Ni and Si outermost. In rev-vdW-DF2 its surface energy is 16% above that of the lowest face that was tried, (111), at chemical potentials midway between those of the film's equilibria with its two neighbouring solids. In rev-vdW-DF2's tests of this slab with Cl, CO and an adatom, a finer k-mesh than the energies' moved an energy of adsorption by up to 0.01 eV (0.9%), a wider cell (where the site was the same) by 0.05 eV (3.9%), and more held layers by 0.03 eV (2.3%), where the percentages are of those energies' mean size. Large adsorbates in the wide cell also shift the top atoms sideways, by up to 0.5 Å, which those tests don't cover. ", "method": "Plane-wave PAW DFT in our DFT code. rev-vdW-DF2 made the structures and vibrations, from starts that learned potentials proposed, and r²SCAN+rVV10, optB88-vdW and RPBE are single points on those structures. optB88-vdW is close kin to rev-vdW-DF2, so their agreement shows little, and RPBE has no dispersion, so it binds large fragments too weakly. A star marks what is adsorbed. Each fragment is alone in its cell on a clean face, where a film that grows is crowded and rough. Energies are electronic, with no zero-point energy unless they say so. The slab is Ni40Si40, with its lowest 32 atoms held, in a cell of 1.16 nm² by 22.5 Å, with a dipole correction. Its k-mesh is 2×2 shifted for structures and 3×3 shifted for energies, which are extrapolated from a Gaussian smearing of 0.2 eV. Each energy had a search for lower electronic states. rev-vdW-DF2's also tested for a magnet, and the other methods have spin only where it found one. Wavenumbers are with the slab held still, so by the reduced mass the stretch of a bond to one of its atoms is too low, by up to about half where that atom is much the lighter. Reactants and products are each at their lowest found, and apart, from runs that aren't among those timed here. Free molecules and solids were relaxed in rev-vdW-DF2 too, in cells and meshes of their own, and each method has one cutoff for them and the slab. Atoms count as bonded within 1.22 times the sum of their covalent radii plus 0.1 Å, and hollows of different stacking aren't told apart.", "search": "The learned potential PET-MAD began 18 scans and 40 guesses with the bonds half made, and refined the lowest, which it also tried at 24 other places. Another learned potential climbed from 32 copies of the lowest tops. DFT tried 3 of the lowest paths, and a lower one may exist. Moves between sites and conformers are taken to be faster than the step. One calculator jumped between all these structures, which is the likely cause of any warning on its trajectory's energy.", "known_errors": ["Against 15 barriers of small molecules on Ru, Rh, Ir and NiAl, derived from measurements (three are those of functionals that match molecular beams, one of them RPBE), the mean absolute error was 0.41 eV (46% of the mean size) in rev-vdW-DF2, 0.50 (55%) in r²SCAN+rVV10, 0.35 (39%) in optB88-vdW and 0.16 (18%) in RPBE. On average rev-vdW-DF2 put the 7 from the gas 0.56 eV (77%) too low, the 5 splittings on the surface 0.29 eV (31%) too low and the 3 recombinations 0.28 eV (22%) too high. In rev-vdW-DF2, 29 differences between them of over 0.2 eV (0.87 on average) were 58% off, and 86% had the right sign. So rev-vdW-DF2 missed our pass mark (0.2 eV and 25%, with differences under 50% off and 85% right in sign). RPBE met it. Trends between faces are barely tested. No measured case had a halogen, a precursor or a large ligand, or was on Mo or a silicide.", "A random 162 steps were searched again on PET-MAD alone, about three times as hard and from another seed. In rev-vdW-DF2 its top was over 0.1 eV lower (about 14% of a typical barrier) in 24, and that much higher in 11. Only 10 of the lower ones were converged saddles that lead to the products, and those were at most 0.5 eV lower.", "As a test of the program alone, VASP made r²SCAN+rVV10 single points on the same structures for 1099 steps of smaller fragments without spin. Its barriers differed from our DFT code's by a mean 0.004 eV (0.6% of their mean size), and by at most 0.03."], "outcome": "The top is a saddle that was converged on DFT's forces, with a negative curvature along its mode. DFT relaxations from its two sides gave the structures before and after it. Those could stop at 0.05 eV/Å, so either may be a shelf and no true minimum.", "top_above_the_reactants_eV": {"rev-vdW-DF2": 0.95, "r²SCAN+rVV10": 0.97, "optB88-vdW": 0.94, "RPBE": 0.93, "range": "0.04 eV, 4% of their mean size (0.03 eV without RPBE)"}, "top_above_the_free_molecule_eV": {"rev-vdW-DF2": -1.37, "r²SCAN+rVV10": -1.76, "optB88-vdW": -1.28, "RPBE": -0.12, "range": "1.64 eV, 145% of their mean size (0.48 eV without RPBE)", "signs": "agree"}, "reaction_energy_eV": {"rev-vdW-DF2": 0.05, "r²SCAN+rVV10": -0.06, "optB88-vdW": 0.06, "RPBE": 0.05, "range": "0.12 eV, of values near zero (0.12 eV without RPBE)", "signs": "differ"}, "rates": {"about": "By transition-state theory, at kT/h over the highest in free energy of the top and the two sides, with no tunnelling, diffusion or count of equivalent paths. Where two fragments meet, a constant is per site, and is to be multiplied by both coverages. The adsorbate's atoms vibrate harmonically on a rigid slab, with imaginary modes and those under 50 cm⁻¹ raised to that, which understates the entropy of what is loosely bound.", "°C": [200, 300, 400], "forward": {"rev-vdW-DF2_zero_point_change_to_the_top_eV": -0.18, "rev-vdW-DF2_prefactor_over_the_top_at_300_°C_per_s": "1.3e+13", "log10_rate_constant_per_s": {"rev-vdW-DF2": [4.9, 6.4, 7.5], "r²SCAN+rVV10": [4.6, 6.2, 7.3], "optB88-vdW": [4.9, 6.4, 7.5], "RPBE": [5.1, 6.5, 7.6], "range": [0.5, 0.3, 0.3], "range_without_RPBE": [0.3, 0.2, 0.2]}}, "backward": {"rev-vdW-DF2_zero_point_change_to_the_top_eV": -0.06, "rev-vdW-DF2_prefactor_over_the_top_at_300_°C_per_s": "2.0e+13", "log10_rate_constant_per_s": {"rev-vdW-DF2": [4.3, 5.9, 7.1], "r²SCAN+rVV10": [2.9, 4.8, 6.1], "optB88-vdW": [4.4, 6.0, 7.2], "RPBE": [4.5, 6.1, 7.2], "range": [1.6, 1.3, 1.1], "range_without_RPBE": [1.5, 1.2, 1.1]}}, "from_the_gas": {"about": "Of an ideal gas that is trapped at every collision, and then either leaves or takes this step, on 15 sites a nm².", "collisions_per_site_and_s_at_10_Pa": [9900.0, 9000.0, 8300.0], "log10_chance_per_collision": {"rev-vdW-DF2": [0.0, 0.0, 0.0], "r²SCAN+rVV10": [0.0, 0.0, 0.0], "optB88-vdW": [0.0, 0.0, 0.0], "RPBE": [-3.3, -3.6, -3.8], "range": [3.3, 3.6, 3.8], "range_without_RPBE": [0.0, 0.0, 0.0]}}}, "in_rev-vdW-DF2": {"apart": {"CpH*": "C to 1 Si (×2); C to 1 Ni (×2)", "(Cp)*": "C to 1 Si (×3); C to 1 Ni (×2)", "H*": "H to 1 Si"}, "along_the_path": {"before": {"eV_against_the_top_on_the_structures_mesh": -0.75, "parting_C7–H8_Å": 1.11, "bonded": "C to 1 Si (×2); C to 1 Ni (×2)"}, "top": {"eV_against_the_top_on_the_structures_mesh": 0.0, "parting_C7–H8_Å": 1.7, "bonded": "C to 1 Si (×2); C to 1 Ni; H to 1 Si"}, "after": {"eV_against_the_top_on_the_structures_mesh": -0.28, "parting_C7–H8_Å": 2.65, "bonded": "C to 1 Si (×2); C to 1 Ni; H to 1 Si"}}, "at_the_top": {"bonds_to_the_slab_Å": {"C1–Si(s)": [1.93], "C3–Ni(s)": [2.13], "H8–Si(s)": [1.58], "C10–Si(s)": [2.01]}, "own_bonds_Å": {"C1–C3": 1.51, "C3–C5": 1.41, "C5–C7": 1.42, "C1–C10": 1.55, "C7–C10": 1.48}, "bader_charge_e": -1.51, "bader_charges_e": {"C1": -0.58, "C3": -0.13, "C5": -0.07, "C7": -0.03, "C10": -0.5}, "work_function_eV": {"clean": 5.01, "with_it": 4.19}, "d_band_centre_of_the_bonded_atoms_when_clean_eV": -1.77, "largest_move_of_a_slab_atom_Å": 0.34, "wavenumbers_cm-1": "689i 126 166 214 245 365 403 556 628 718 721 740 757 796 845 873 912 954 985 1002 1036 1057 1149 1212 1268 1347 1371 1599 2962 2974 3078 3083 3121", "structure_Å": "C1 0.00 0.00 1.75; H2 -0.39 -0.78 2.43; C3 1.41 0.45 2.06; H4 2.18 -0.24 2.42; C5 1.43 1.84 2.33; H6 2.28 2.38 2.72; C7 0.10 2.34 2.32; H8 0.07 3.71 1.31; H9 -0.23 3.13 3.01; C10 -0.83 1.31 1.81; H11 -1.74 1.21 2.42; Si(s) 0.49 -0.58 -0.02; Ni(s) 2.14 1.13 0.17; Si(s) 0.59 4.44 0.00; Si(s) -1.62 1.86 0.05"}}, "notes": ["No barrier was sought between the gas and its adsorbed state."], "run_times": ["a search for a fragment's poses with the learned potential PET-MAD (91 atoms): 972 s on 16 vCPUs (Intel Xeon).", "a search for a step's saddles with the learned potential PET-MAD (91 atoms): 439 s on 16 vCPUs (AMD EPYC).", "rev-vdW-DF2 search for a saddle and its ends in our DFT code, with the learned potential PET-MAD choosing the steps, 2 runs (91 atoms): 443 to 931 s each on 16 vCPUs (Intel Xeon).", "rev-vdW-DF2 relaxation of a slab in our DFT code (80 atoms): 40 s on 16 vCPUs (Intel Xeon).", "rev-vdW-DF2 single point on a slab in our DFT code, with a search for lower electronic states, 3 runs (80 to 91 atoms): 25 to 575 s each on 16 vCPUs (AMD EPYC, Intel Xeon).", "r²SCAN+rVV10 single point on a slab in our DFT code, with a search for lower electronic states, 2 runs (80 to 91 atoms): 243 to 290 s each on 16 vCPUs (Intel Xeon).", "optB88-vdW single point on a slab in our DFT code, with a search for lower electronic states, 2 runs (80 to 91 atoms): 48 to 70 s each on 16 vCPUs (Intel Xeon).", "RPBE single point on a slab in our DFT code, with a search for lower electronic states, 2 runs (80 to 91 atoms): 28 to 55 s each on 16 vCPUs (AMD EPYC).", "searches for saddles and their ends with a learned potential, and not DFT (91 atoms): 6 s on one shared H100.", "rev-vdW-DF2 force constants of an adsorbate by finite differences in our DFT code, 2 runs (91 atoms): 411 to 595 s each on 16 vCPUs (AMD EPYC)."]}